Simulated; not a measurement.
{"formula": "Rb3Ca2SnCl9", "space_group": "P-3m1", "property": "orbital make-up of the electronic states", "method": {"name": "r²SCAN+rVV10, with Löwdin's projections of the states", "program": "our DFT code", "known_error": "In our tests on 61 crystals, our DFT code and VASP agreed within 0.05 eV on a centre and 1 point on a share nine times in ten, but another choice of orbitals often changes a share by 10 to 60% of itself, and typically moves a centre by 0.1 eV, or by 0.3 for an early metal's d and 0.7 for a metal's p."}, "notes": ["Our DFT code projects the states on free atoms' orbitals, made orthogonal by Löwdin's method, and our own script averages over energy, so counts and shares are approximate.", "A shell's centre is the mean energy of the middle 80% of its filled states, over all its element's atoms, and its marks are the means around their 10% and 90% points. Its count includes its share of the bonds, so a formally empty shell has one too.", "Energies are from the valence-band top, and states are counted down to −17 eV. A shell may have gaps between its marks, so its centre is a mean and needn't be a level. Weight in a distant band can pull a mark far out, and the centre too.", "The shares of the highest filled and the lowest empty state are means over any states that are degenerate with them. Those within 0.3 eV can differ, since a flatter band nearby can outweigh that state.", "The rest of the states lies in shells that aren't named, such as most elements' outer s, or in no orbital, as between the atoms. Most metals' empty p shells aren't projected on, so their neighbours' counts and shares take in part of that weight.", "The empty d shell of Ca is projected on for the shares, and not for the counts.", "The d shell of Ca is wide enough to take in part of the neighbours' states, so its weight in the filled states can be too high.", "These states are calculated without spin–orbit coupling, which would split Rb 4p and Sn 5p.", "The remaining notes are on the crystal's structure and ground state.", "The gap of a halide in r²SCAN+rVV10 is typically 25 to 35% too narrow, by our tests.", "With spin–orbit coupling a gap in r²SCAN+rVV10 is usually too narrow, so it needn't be nearer the real one than the gap without."], "values": {"filled_shells": {"Rb 4p": {"electrons_per_atom": 6.0, "centre_eV": -10.4, "lower_mark_eV": -10.4, "upper_mark_eV": -10.4}, "Sn 5s": {"electrons_per_atom": 1.9, "centre_eV": -4.12, "lower_mark_eV": -7.9, "upper_mark_eV": 0.0}, "Sn 5p": {"electrons_per_atom": 1.3, "centre_eV": null, "lower_mark_eV": null, "upper_mark_eV": -3.3}, "Cl 3p": {"electrons_per_atom": 5.7, "centre_eV": -2.52, "lower_mark_eV": -3.6, "upper_mark_eV": -1.8}}, "shares_within_0.3_eV_of_the_valence_band_top_percent": {"Cl 3p": 54, "Sn 5s": 37, "Ca 3d": 4, "the rest": 5}, "shares_within_0.3_eV_of_the_conduction_band_bottom_percent": {"Sn 5p": 54, "Ca 3d": 9, "Cl 3p": 9, "the rest": 28}, "shares_of_the_highest_filled_state_percent": {"Cl 3p": 55, "Sn 5s": 36, "Ca 3d": 5, "the rest": 4}, "shares_of_the_lowest_empty_state_percent": {"Sn 5p": 54, "Ca 3d": 9, "Cl 3p": 7, "the rest": 31}}, "structure": {"cell": {"a": 7.632, "c": 9.359}, "sites": [["Rb", "1a", 0, 0, 0], ["Rb", "2d", "1/3", "2/3", 0.3364], ["Ca", "2d", "1/3", "2/3", 0.8397], ["Sn", "1b", 0, 0, 0.5], ["Cl", "3e", 0.5, 0, 0], ["Cl", "6i", 0.17, 0.83, 0.6717]], "relaxed_in": "r²SCAN+rVV10", "starting_structure": "a calculated one from the Alexandria database"}, "ground_state": {"method": "r²SCAN+rVV10", "program": "our DFT code", "energy_above_hull_meV_per_atom": 51, "magnetic_order": "none"}, "notes_on_the_results": {"notes": ["Part of Sn 5p lies far down, among the s bands, which pull its lower mark down to −14.7 eV, and can pull its centre too, which comes out at −5.80 eV, so neither is given as a value.", "The highest energy at which Rb 4p holds most of the states is −10.33 eV, and the next band begins 3.70 eV above that."]}, "run_times": {"this_property": ["Our DFT code, r²SCAN+rVV10 single point with density of states, 2 runs (15 atoms, 48 k-points, 486-point k-mesh for the density of states): 24 to 31 s each on 16 vCPUs (Intel Xeon).", "Of these, the runs added for the analysis of the shells (methods run: r²SCAN+rVV10) used 8.3 vCPU-minutes.", "Of these, the runs added for the analysis of the band edges (methods run: r²SCAN+rVV10) used 6.4 vCPU-minutes.", "A calculation may also rest on runs that weren't added for it."]}}